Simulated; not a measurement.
{"material": "amorphous C₆₀B₄₀ at 2.356 g/cm³", "nominal_atomic_percent": {"B": 40.0, "C": 60.0}, "how_its_cells_were_made": "Learned potentials (NEPs) cooled 6 melts of about 100 atoms (starting temperature 3600 to 3900 K) at 8 to 34 K/ps, at the stated density. Of several coolings of each, the amorphous one of lowest energy was annealed by the learned potential PET-MAD. The amorphous ones were 6 from NEP89. VASP, in r²SCAN+rVV10 without spin, then relaxed each glass's atoms at 0 K. Springs hindered gas molecules from forming while it was hot. The density is an input. So fast a quench leaves far more dangling bonds than a real film has, and the composition may really crystallise or unmix.", "cells": 6, "density": {"method": "It's an input.", "g_per_cm3": 2.36}, "pressure": {"method": "The static pressure at that density, in r²SCAN+rVV10 by our DFT code.", "known_error": "It was within 1.5 GPa of VASP's in 19 films. It depends on the quench, and isn't a prediction of a deposited film's stress.", "gpa": -1.4}, "thermal_conductivity": {"method": "Calculated by the harmonic theory of Allen and Feldman, in r²SCAN+rVV10 without spin, by our plane-wave PAW DFT code. That relaxed each cell's atoms again at its volume, to 0.003 eV/Å, and found its force constants by perturbation theory, at 500 eV and the k-point (¼, ¼, ¼). They were interpolated to 4×4×4 wavevectors. The long-ranged forces of the Born charges are left out in every cell, and the levels there are smeared by 0.05 eV. A mode's diffusivity sums its couplings to the others by the heat flux, and we gave that sum's delta function a Gaussian's standard deviation of 2.3 to 2.4 meV, which is four spacings of the lower half of the modes. The modes have Bose–Einstein statistics, and the structure is frozen at every temperature. Anharmonicity, the long free paths of sound waves, any electrons' heat and a film's interfaces are left out.", "known_error": "It failed its check, and can read far too low. For 17 films of silicon nitride, silicon and carbon at room temperature, it gave a median 0.7 of the measured value, and 0.4 to 1.0 for eight in ten. It told them apart no better than one constant does. Hydrogenated silicon came out at a third of the measured value, and a bulk diamond-like carbon at under a tenth. Three carbon films read 0.8 to 1.5 at room temperature, and 0.4 to 0.9 at 100 K.", "numerical_tests": "In tests on ten networks' cells, more k-points moved the value at 300 K by 1% or less, and the Born charges' forces by up to 3%. Twice the atoms raised silicon's by 11%. VASP's force constants, with our own sum, agreed within about 1% in one cell.", "cautions": ["Some of these results are doubtful; see the notes after them."], "at_300_k_w_per_m_k": 1.77, "its_standard_error_over_the_cells": 0.008, "by_cell_at_300_k_w_per_m_k": {"1": 1.77, "2": 1.76, "3": 1.77, "4": 1.77, "5": 1.75, "6": 1.81}, "thermal_diffusivity_at_300_k_mm2_per_s": 0.81, "by_temperature_w_per_m_k": {"100 K": 0.463, "150 K": 0.842, "200 K": 1.21, "250 K": 1.52, "300 K": 1.77, "400 K": 2.14, "500 K": 2.36, "600 K": 2.51}, "notes_on_the_results": {"cautions": ["In every cell, halving or doubling the Gaussian changes the value at 100 K by 20 to 27%.", "Cell 4: Its response to a field was very uneven, or off by over 10% by the program's estimate, so it was run again without the field."]}}, "minimum_thermal_conductivity": {"method": "Cahill and Pohl's formula, for comparison, with the speeds of sound from Voigt's averages of VASP's r²SCAN+rVV10 elastic constants. For those a learned potential proposed how the ions follow a strain.", "known_error": "For 17 films, the value at 300 K was a median 0.75 of the measured one, and 0.55 to 1.5 for eight in ten. It told them apart no better than one constant does.", "longitudinal_and_transverse_speeds_km_per_s": [12.1, 6.94], "at_300_k_w_per_m_k": 1.8, "at_high_temperature_w_per_m_k": 3.6}, "thermodynamics": {"method": "Our harmonic sums over the same r²SCAN+rVV10 modes of our DFT code, at constant volume.", "known_error": "They weren't checked against measurements. They leave out anharmonicity, expansion, the glass transition and the configurational entropy.", "heat_capacity_j_per_g_k": {"100 K": 0.147, "150 K": 0.329, "200 K": 0.536, "250 K": 0.74, "300 K": 0.929, "400 K": 1.24, "500 K": 1.47, "600 K": 1.63}, "vibrational_entropy_at_300_k_j_per_k_and_mole_of_atoms": 6.56, "zero_point_energy_mev_per_atom": 140.0}, "vibrations": {"method": "Our sums over the same harmonic r²SCAN+rVV10 modes and Allen–Feldman diffusivities of our DFT code, with the cells pooled. A participation ratio is 1 where all atoms share a mode's energy equally.", "known_error": "They weren't checked against measurements. In four cells of various glasses, VASP's wavenumbers agreed within about 5 cm⁻¹ (root mean square). So small a cell describes the lowest band poorly, and overstates a localised mode's participation ratio.", "columns": ["per cent of the modes", "their mean diffusivity in mm²/s", "per cent of the conductivity at 300 K", "their mean participation ratio at Γ"], "by_wavenumber_per_cm": {"0 to 100": [0.4, 4.838, 5.0, 0.12], "100 to 200": [3.0, 1.572, 12.9, 0.41], "200 to 300": [5.8, 1.078, 15.9, 0.47], "300 to 400": [7.9, 0.898, 16.3, 0.49], "400 to 500": [9.5, 0.799, 15.0, 0.49], "500 to 600": [10.6, 0.752, 13.2, 0.5], "600 to 700": [10.9, 0.663, 9.8, 0.53], "700 to 800": [9.7, 0.532, 5.6, 0.48], "800 to 900": [7.2, 0.496, 3.0, 0.4], "900 to 1000": [7.5, 0.384, 1.9, 0.37], "1000 to 1100": [8.2, 0.24, 1.0, 0.34], "1100 to 1200": [7.2, 0.139, 0.4, 0.26], "1200 to 1300": [5.8, 0.07, 0.1, 0.16], "1300 to 1400": [3.9, 0.029, 0.0, 0.08], "1400 to 1500": [2.1, 0.017, 0.0, 0.05], "1500 to 1600": [0.3, 0.004, 0.0, 0.03], "1600 to 1700": [0.1, 0.0, 0.0, 0.02], "1700 to 1800": [0.1, 0.0, 0.0, 0.02], "1900 to 2000": [0.1, 0.0, 0.0, 0.02]}}, "run_times": ["r²SCAN+rVV10 relaxation, perturbation theory and Allen–Feldman sums in our DFT code, 6 runs (100 atoms): 264 to 376 s each on 16 vCPUs (AMD EPYC).", "r²SCAN+rVV10 relaxation, perturbation theory with a field and Allen–Feldman sums in our DFT code (100 atoms): 423 s on 16 vCPUs (AMD EPYC)."]}